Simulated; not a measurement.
{"formula": "Ir5Pd", "space_group": "Cmmm", "property": "Mössbauer parameters", "of": {"nucleus": "193Ir"}, "method": {"name": "r²SCAN", "program": "dft", "known_error": "These runs use's own PAW data, which differ from the ground state's."}, "notes": ["Spin–orbit coupling is left out, which can move the gradients at and beside Ir. In our tests it moved some heavy elements' by next to nothing, and Bi's in Bi₂Se₃ by over half.", "Where the asymmetry is near 1, the signs and Vzz's axis say little."], "caution": "Some of these results are doubtful; see the notes after them.", "structure": {"cell": {"a": 3.848, "b": 11.596, "c": 3.847}, "sites": [["Ir", "2a", 0, 0, 0], ["Ir", "4i", 0, 0.3314, 0], ["Ir", "4j", 0, 0.1715, 0.5], ["Pd", "2c", 0.5, 0, 0.5]], "relaxed_in": "r²SCAN", "starting_structure": "a calculated one from the Alexandria database"}, "values": {"sites": {"Ir1": {"isomer_shift_mm_per_s": -0.14, "quadrupole_splitting_mm_per_s": -0.61, "Vzz_1e21_V_per_m2": -3.95, "asymmetry": 0.04, "Vzz_axis": "along b"}, "Ir2": {"isomer_shift_mm_per_s": 0.07, "quadrupole_splitting_mm_per_s": -0.36, "Vzz_1e21_V_per_m2": -2.04, "asymmetry": 0.92, "Vzz_axis": "along a"}, "Ir3": {"isomer_shift_mm_per_s": 0.13, "quadrupole_splitting_mm_per_s": 0.48, "Vzz_1e21_V_per_m2": 2.73, "asymmetry": 0.97, "Vzz_axis": "along a"}}, "mean_isomer_shift_mm_per_s": 0.05}, "ground_state": {"method": "r²SCAN", "program": "dft", "energy_above_hull_meV_per_atom": 91, "magnetic_order": "none"}, "notes_on_the_results": {"notes": ["The parameters are for atoms at rest. Velocities are for the γ ray of 73 keV. The splitting has the sign of eQVzz, for the ground level's tabulated quadrupole moment Q of +751 mb (Stone, IAEA, INDC(NDS)-0833, 2021). A site's number counts its element's sites in the structure's order.", "At Ir1, a coarser mesh of k-points changes the quadrupole splitting by 0.03 mm/s.", "At Ir3, a coarser mesh of k-points changes the quadrupole splitting by 0.02 mm/s.", "By Löwdin's projections in the DFT code, Ir1's d orbitals hold 7.91 electrons, and dxy + dx²−y² − (dxz + dyz)/2 − dz² is +0.05, with z along the axis of Vzz; Ir2's d orbitals hold 7.87 electrons, and dxy + dx²−y² − (dxz + dyz)/2 − dz² is +0.01, with z along the axis of Vzz; Ir3's d orbitals hold 7.83 electrons, and dxy + dx²−y² − (dxz + dyz)/2 − dz² is +0.01, with z along the axis of Vzz. These counts move charge from anions to cations, so they compare only between sites with like neighbours, and to about 0.03 electron. A positive imbalance makes Vzz more positive, but uneven p orbitals, which aren't counted, often outweigh it.", "The isomer shift is against Ir metal, from the density at the nucleus by a straight line that is fitted to the measured shifts of 7 sites. So few sites make the known error itself unsure, and five of them are complex ions, which we calculated in salts of our own choice."]}, "run_times": {"this_property": ["r²SCAN single point with electric field gradients (6 atoms, 4,500 k-points): 73 s on 4 vCPUs (Intel Xeon).", "r²SCAN single point with electric field gradients on a coarser k-mesh as a check (6 atoms, 2,112 k-points): 50 s on 4 vCPUs (Intel Xeon).", "r²SCAN single point (6 atoms, 972 k-points): 26 s on 4 vCPUs (Intel Xeon).", "Together these used 9.9 vCPU-minutes."]}}